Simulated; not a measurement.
{"formula": "CaTi(PO4)2", "space_group": "P-3m1", "property": "elastic stiffness", "method": {"name": "r²SCAN, from the stresses under strains of about 1% with the atoms relaxed, at 0 K", "program": "dft", "known_error": "In our tests of r²SCAN on semiconductors and insulators without moments, the bulk modulus was typically 6% from the measured one (167 crystals), and the shear modulus 4%, mostly too high (57)."}, "notes": ["The constants are the independent ones, in Voigt's notation, with x along a and y in the plane of a and b.", "The first three moduli are a polycrystal's, as Hill's means of Reuss's and Voigt's bounds, and they give the sound speeds and the Debye temperature. The hydrostatic bulk modulus is a single crystal's, in the limit of zero pressure. The minimum conductivity is Cahill's estimate of what vibrations alone would carry in the same solid fully disordered, at high temperature, and isn't the crystal's.", "An elastically stable crystal can still have unstable vibrations.", "The remaining notes are on the crystal's structure and ground state.", "The gap in r²SCAN is typically 20 to 30% too narrow, by our tests."], "caution": "The crystal's structure or ground state is in some doubt; see the notes after the results.", "values": {"bulk_modulus_GPa": 98.3, "shear_modulus_GPa": 52.8, "young_modulus_GPa": 134, "poisson_ratio": 0.27, "elastically_stable": true, "elastic_constants_GPa": {"C11": 220, "C12": 127, "C13": 37.8, "C33": 120, "C44": 59.2, "C14": 17.5}, "density_g_per_cm3": 3.14, "hydrostatic_bulk_modulus_GPa": 89.1, "bulk_modulus_bounds_GPa": [89.1, 107], "shear_modulus_bounds_GPa": [48.7, 56.9], "universal_anisotropy_index": 1.0, "bulk_over_shear_modulus": 1.86, "young_moduli_along_x_y_z_GPa": [132, 132, 112], "linear_compressibilities_along_x_y_z_per_TPa": [2.12, 2.12, 6.99], "longitudinal_sound_speed_km_per_s": 7.32, "transverse_sound_speed_km_per_s": 4.1, "mean_sound_speed_km_per_s": 4.56, "debye_temperature_K": 589, "minimum_lattice_thermal_conductivity_W_per_m_K": 1.6}, "structure": {"cell": {"a": 5.109, "c": 6.492}, "sites": [["Ca", "1a", 0, 0, 0], ["Ti", "1b", 0, 0, 0.5], ["P", "2d", "1/3", "2/3", 0.2302], ["O", "2d", "1/3", "2/3", -0.0004], ["O", "6i", 0.1701, 0.8299, 0.3147]], "relaxed_in": "r²SCAN", "starting_structure": "a calculated one from the Alexandria database"}, "ground_state": {"method": "r²SCAN", "program": "dft", "energy_above_hull_meV_per_atom": 54, "magnetic_order": "none"}, "notes_on_the_results": {"notes": ["The remaining notes are on the crystal's structure and ground state.", "Another structure of this formula, one built by analogy with a form of CaGeP₂O₈, in space group C2/c, lies 49 meV per atom below the crystal."]}, "run_times": {"this_property": ["r²SCAN relaxation in a fixed cell for the elastic constants, 4 runs (12 atoms, 144 k-points): from 7 s to 15 s (both of those: 6 steps) on 16 vCPUs, summing to 44 s.", "r²SCAN relaxation in a fixed cell for the elastic constants (12 atoms, 144 k-points, 2 steps): 8 s on 4 vCPUs (Intel Xeon).", "Together these used 12 vCPU-minutes."]}}